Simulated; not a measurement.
{"formula": "Pb3BiV3O12", "space_group": "Cc", "property": "relaxed structure and ground state", "method": {"name": "optB88-vdW", "program": "VASP 6.6.1", "in_general": "The crystal is relaxed with density functional theory in VASP, a plane-wave PAW code, using optB88-vdW, a nonlocal van der Waals functional, with spin. DFT starts from a learned potential's guess (PET-MAD or PET-OMat) where that lies near the starting structure, and from the starting structure too where the guess goes far. A few collinear magnetic orders are tried wherever a moment survives, and the relaxation keeps the starting symmetry unless such an order lowers it. All this is at 0 K, for perfectly ordered crystals, without zero-point energy, spin–orbit coupling or a Hubbard U. VASP gives the energies, forces and stresses, and our own optimiser moves the atoms and the cell, with the stress corrected for the finite cutoff.", "caveats": ["Spin–orbit coupling, which is left out, may narrow this gap. In our tests on 266 insulators with bismuth, pooled over methods from PBE and r²SCAN to hybrids and G₀W₀, it took 0.45 eV off the gap in the median, and up to 1.7.", "The real crystal is cubic, with Pb and Bi mixed on one site. This is an ordered model of it."]}, "structure": {"cell": {"a": 10.82, "b": 15.294, "c": 9.366, "beta": 125.28}, "sites": [["Pb", "4a", 0, -0.0016, 0], ["Pb", "4a", 0.0791, 0.4249, 0.3505], ["Pb", "4a", 0.1, 0.251, 0.6946], ["Bi", "4a", 0.3341, 0.1667, 0.3491], ["V", "4a", 0.2517, 0.3717, 0.103], ["V", "4a", 0.3127, 0.0629, 0.9735], ["V", "4a", 0.4425, 0.3106, 0.7198], ["O", "4a", 0.0536, 0.1181, 0.1947], ["O", "4a", 0.0677, 0.3457, 0.926], ["O", "4a", 0.1464, 0.08, 0.7749], ["O", "4a", 0.2521, 0.331, 0.5778], ["O", "4a", 0.2579, 0.405, 0.2811], ["O", "4a", 0.2819, 0.0764, 0.1354], ["O", "4a", 0.3122, 0.4565, 0.0392], ["O", "4a", 0.3622, 0.2788, 0.1604], ["O", "4a", 0.3817, 0.0426, 0.4933], ["O", "4a", 0.4438, 0.1343, 0.9969], ["O", "4a", 0.4747, 0.2059, 0.6769], ["O", "4a", 0.4908, 0.3228, 0.9284]], "relaxed_in": "optB88-vdW", "starting_structure": "a calculated one from the Materials Project", "before_relaxation": {"space_group": "Cc", "cell": {"a": 11.003, "b": 15.57, "c": 9.503, "beta": 125.3}, "sites": [["Pb", "4a", 0, 0.0002, 0], ["Pb", "4a", 0.0864, 0.4191, 0.3472], ["Pb", "4a", 0.0964, 0.2487, 0.6815], ["Bi", "4a", 0.3428, 0.1626, 0.3451], ["V", "4a", 0.2538, 0.3735, 0.096], ["V", "4a", 0.3171, 0.0626, 0.9686], ["V", "4a", 0.4443, 0.3114, 0.7163], ["O", "4a", 0.055, 0.116, 0.1949], ["O", "4a", 0.0702, 0.3467, 0.9161], ["O", "4a", 0.1553, 0.0787, 0.7672], ["O", "4a", 0.2532, 0.3279, 0.5711], ["O", "4a", 0.2575, 0.405, 0.2728], ["O", "4a", 0.2792, 0.0784, 0.1244], ["O", "4a", 0.314, 0.4598, 0.0364], ["O", "4a", 0.3662, 0.2824, 0.1552], ["O", "4a", 0.3874, 0.0427, 0.491], ["O", "4a", 0.4486, 0.1339, 0.9962], ["O", "4a", 0.4806, 0.208, 0.675], ["O", "4a", 0.4862, 0.3248, 0.9222]]}}, "values": {"volume_Å3_per_atom": 16.65, "density_g_per_cm3": 6.17, "formation_energy_eV_per_atom": -2.137, "band_gap_eV": 2.59, "least_direct_gap_eV": 2.7, "magnetic_order": "none"}, "notes_on_the_results": {"notes": ["Relaxed Pb₃BiV₃O₁₂: space group Cc, 38 atoms in the primitive cell, 16.65 Å³ per atom, 6.17 g/cm³", "Neighbours: Pb1, Pb2 and Pb3 have 6 O at 2.34 to 2.80 Å. Bi has 6 O (3 at 2.20 to 2.22 and 3 at 2.59 to 2.61 Å). V1, V2 and V3 have 4 O at 1.70 to 1.75 Å [VO₄ tetrahedron, angles 107 to 113°]. O1, O8 and O11 have 1 V at 1.73 to 1.74 Å, 1 Pb at 2.41 to 2.45 Å and 1 Bi at 2.59 to 2.61 Å. O2, O6 and O9 have 1 V at 1.74 to 1.75 Å, 1 Bi at 2.20 to 2.22 Å (V–O–Bi 141 to 143°) and 1 Pb at 2.78 to 2.80 Å. O3, O5 and O10 have 1 V at 1.70 to 1.71 Å and 2 Pb at 2.39 to 2.69 Å. O4, O7 and O12 have 1 V at 1.71 to 1.72 Å and 2 Pb (1 at 2.34 to 2.35 and 1 at 2.73 to 2.76 Å). The shortest Pb–V distance is 3.67 Å and Bi–V 3.68 Å.", "Formation energy: −2.137 eV per atom, from fcc Pb (space group Fm-3m), rhombohedral Bi (space group R-3m), bcc V (space group Im-3m) and O₂ molecules.", "Magnetism: no moments survive from a start with parallel spins.", "Band gap (optB88-vdW): 2.59 eV, indirect, from the zone-boundary point k = (1, 0, −0.5) to a point near k = (0.07, 0, 0.37). The least direct gap is 2.70 eV, at a point near k = (0.04, 1, −0.43). Spin–orbit coupling, which is left out, may narrow this gap. In our tests on 266 insulators with bismuth, pooled over methods from PBE and r²SCAN to hybrids and G₀W₀, it took 0.45 eV off the gap in the median, and up to 1.7. Here k is in the reciprocal axes of the conventional cell."]}, "run_times": {"this_calculation": ["The learned potential PET-OMat, first guess at the structure, which DFT may not use (38 atoms): 11 s on 4 vCPUs (AMD EPYC).", "VASP, optB88-vdW single point, 2 runs (38 atoms): 3.7 min (8 k-points, spin-polarised, light settings) and 9.6 min (36 k-points) on 32 vCPUs (Intel Xeon).", "The learned potential PET-OMat, finite-difference Hessian to precondition DFT's relaxation (38 atoms): 20 s on 4 vCPUs (AMD EPYC).", "VASP, optB88-vdW relaxation (38 atoms, 8 k-points, 5 steps): 11 min on 32 vCPUs (AMD EPYC).", "VASP, optB88-vdW single point with band energies (38 atoms, 3×3×3 k-mesh, bands at 135 k-points): 60 min on 32 vCPUs (AMD EPYC).", "Together these used 45 vCPU-hours."]}}